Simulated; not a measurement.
{"formula": "Sr7GeN6", "space_group": "Pbcn", "property": "point defect", "of": {"defect": "Li on Sr's site", "site": ["Sr", "8d", 0.0383, 0.2367, 0.5211]}, "method": {"name": "HSE06 supercell at one k-point, with the atoms held where r²SCAN left them after a search in PBEsol, and corrected for its size", "program": "VASP 6.6.1, with our DFT code for the band gap and the permittivities, and pydefect 0.10.1 for the correction", "known_error": "Only two deep acceptors' levels were checked, which were 0.06 and 0.13 eV deeper than measured; it binds localised holes less deeply than our study in r²SCAN, by up to 2 eV in the widest gaps."}, "notes": ["Only the nearest neighbours are listed, so longer bonds may be left out.", "The remaining notes are on the crystal's structure and ground state.", "The gap in r²SCAN is typically 20 to 30% too narrow, by our tests."], "caution": "Some of these results are doubtful; see the notes after them.", "structure": {"cell": {"a": 11.555, "b": 6.565, "c": 13.832}, "sites": [["Sr", "4c", 0, 0.0624, 0.25], ["Sr", "8d", 0.0383, 0.2367, 0.5211], ["Sr", "8d", 0.205, 0.3914, 0.1228], ["Sr", "8d", 0.2253, 0.3555, 0.8741], ["Ge", "4c", 0, 0.5725, 0.25], ["N", "8d", 0.0448, 0.4043, 0.3559], ["N", "8d", 0.1264, 0.2572, 0.7091], ["N", "8d", 0.1661, 0.0945, 0.9975]], "relaxed_in": "r²SCAN", "starting_structure": "a measured one from the Crystallography Open Database"}, "values": {"host_band_gap_eV": 2.15, "stable_charges": null, "transition_levels": [{"charges": "+2/0", "above_valence_band_eV": null, "below_conduction_band_eV": null}, {"charges": "0/-1", "above_valence_band_eV": 0.52, "below_conduction_band_eV": 1.64}]}, "ground_state": {"method": "r²SCAN", "program": "our DFT code", "energy_above_hull_meV_per_atom": 0, "magnetic_order": "none"}, "notes_on_the_results": {"notes": ["Charges from +3 to −1 were calculated, in a supercell of 112 atoms whose images lie 13.1 Å apart. There, at one mean-value k-point, away from Γ, VASP relaxed 16 defect structures with PBEsol, and then, with r²SCAN, the best at each charge that the defect held. A relaxation stops, often at its first step in the second functional, once it is predicted to gain under 4 meV more in the first or 8 meV in the second, and that gain is counted. One that runs out of steps may have up to 50 meV left. The size correction (after Kumagai and Oba) uses a static permittivity of 17 to 20 by axis. Of three sites it is on the one that is lowest at a charge of −1, by 0.14 and 0.15 eV in PBEsol. Its other charges were started only there, and on another site its levels may differ. Of the four sites that Sr has, only three were calculated.", "VASP then ran HSE06 on five of the defect's structures and on the perfect cell, with the atoms held. Those are the states that were stable in r²SCAN or might become so, and the hybrid hasn't tested any other charge. The valence-band top is the perfect cell's highest level, moved by r²SCAN's step from its k-point to the true top, and the gap of 2.2 eV is HSE06's by our DFT code.", "At a charge of +1 it was run only without spin, between two states that have spin. So a lower state there may have been missed, and the level that skips it isn't settled.", "As the Fermi level rises through the gap, the defect's charge seems to go from +2 to 0, then −1. (+2/0) isn't settled, and came out 0.01 eV above the valence-band top and 2.14 eV below the conduction-band bottom. It takes more than one electron at once (negative U), and there the charge +1 lies 0.46 eV higher. (0/−1) lies 0.52 eV above the valence-band top and 1.64 eV below the conduction-band bottom.", "Counting from the valence-band top, the study from r²SCAN's energies, in the same gap, has (0/−1) at 0.48 eV. That study's energy at a charge of 0 isn't plain r²SCAN's, whose self-interaction tends to spread a carrier. The trapped hole's energy is taken from its orbital, as calculated in the same structure without that carrier.", "At a charge of −1, it has 3 N at 2.06 to 2.76 Å, where Sr had 5 N at 2.54 to 3.06 Å (of which 2 N are now 3.64 to 3.78 Å away), and lies 0.7 Å off the site. At a charge of 0, with one unpaired electron and 75% of the atoms' spin on one N, it has 3 N at 2.01 to 2.62 Å, where Sr had 5 N at 2.54 to 3.06 Å (of which 2 N are now 3.60 to 3.83 Å away), and lies 0.7 Å off the site. At a charge of +2, with one unpaired electron and 86% of the atoms' spin on two N, it has 3 N at 2.23 to 2.60 Å, where Sr had 5 N at 2.54 to 3.06 Å (of which 2 N are now 3.69 to 3.81 Å away), and lies 0.6 Å off the site, and one N atom has moved 1.3 Å off its site, and two N have formed a bond of 1.46 Å.", "At a charge of +2, HSE06 leaves a force of 0.9 eV/Å, net of any in the perfect cell, on an atom, so that state might gain up to some tenths of an eV by relaxing. With self-interaction taken out, the study in r²SCAN traps a hole 0.48 eV from the valence-band top, at a charge of 0. Methods can differ by half an eV or more on such a carrier, even on one structure.", "That near the valence-band top, and at so high a charge, (+2/0) may not lie in the gap at all, given the error of the correction for the cell's size.", "No starting structure put a second hole into the first one's distortion, so a state with two may lie lower than any here, which would deepen its level or add one."]}, "run_times": {"this_property": ["Our DFT code, r²SCAN single point (56 atoms, 8 k-points): 30 s on 4 vCPUs (AMD EPYC).", "Our DFT code, HSE06 single point with band energies (56 atoms, 6 k-points, bands at 1 k-point): 3.9 min on 32 vCPUs (AMD EPYC).", "Our DFT code, r²SCAN single point with band energies (56 atoms, 45 k-points, bands at 4 k-points): 21 s on 16 vCPUs (AMD EPYC).", "Our DFT code, r²SCAN DFPT Γ-point phonons, permittivity and Born charges with their ground state (56 atoms, 16 k-points, further k-points of its own for the field's response): 6.5 min on 16 vCPUs (AMD EPYC).", "pydefect, finite-size charge corrections, 26 runs: 2 to 6 s each on 4 vCPUs (AMD EPYC), summing to 69 s.", "Its runs, timed or not, include those on the perfect crystal, and the semilocal search for the defect's structures."]}}